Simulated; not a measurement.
{"formula": "HfVPt6", "space_group": "P4/mmm", "property": "magnetocrystalline anisotropy and orbital moments", "method": {"name": "r²SCAN with spin–orbit coupling, in the projected form, by second variation, summed by tetrahedra", "program": "dft", "known_error": "On 20 ferromagnetic metals in our tests, given their measured structures and orders, it had the measured easy direction for 16 and the anisotropy constant within a factor of two for 10, but another order can reverse its sign. r²SCAN has no unique form for spins that can tilt. On 60 random magnets with small cells, in the DFT code but with smearing, older PAW data and coarser k-meshes, the spin–orbit part in its multicollinear form, which we trust less, differed from the projected form's by a median of 21%, and had the other sign for 6. In the projected form, second variation came within 10% of self-consistent runs for 56 of the 58 of those that had both."}, "notes": ["With so heavy an element, second variation can be a third off a self-consistent result.", "The anisotropy is for 0 K, and includes the dipolar energy. We haven't tested the orbital moments against measurements.", "An element's sites are numbered as they come in the structure.", "The remaining notes are on the crystal's structure and ground state.", "r²SCAN can give a metal moments that are too large, or that the real one lacks, and can choose the wrong order."], "values": {"anisotropy_constant_MJ_per_m3": 0.48, "anisotropy_energy_meV_per_magnetic_atom": 0.37, "easy_axis": "c", "direction_is_clear_of_the_k_point_error": true, "spin_magnetisation_T": 0.15, "orbital_moments_μB": {"spins along c": {"V": 0.04, "Pt1": 0.001, "Pt2": 0.032, "Pt3": 0.017}, "spins along a": {"V": 0.011, "Pt1": 0.002, "Pt2": 0.037, "Pt3": 0.017}}}, "structure": {"cell": {"a": 3.959, "c": 7.91}, "sites": [["Hf", "1a", 0, 0, 0], ["V", "1b", 0, 0, 0.5], ["Pt", "1c", 0.5, 0.5, 0], ["Pt", "1d", 0.5, 0.5, 0.5], ["Pt", "4i", 0, 0.5, 0.2551]], "relaxed_in": "r²SCAN", "starting_structure": "a calculated one from the Alexandria database"}, "ground_state": {"method": "r²SCAN", "program": "dft", "energy_above_hull_meV_per_atom": 16, "magnetic_order": "ferromagnetic"}, "notes_on_the_results": {"notes": ["Spin–orbit coupling is added to the collinear state by second variation. In r²SCAN the spin moments within atomic spheres are V 1.73, Pt2 −0.04, Pt3 −0.03 μB.", "The easy axis is c. Spins at right angles to it, along a, cost 0.370 meV per magnetic atom more, so K = 0.48 MJ/m³, to within about 0.06 from the k-points and how they are summed.", "In meV per magnetic atom, the energy along a less that along c is made of +0.391 from spin–orbit coupling in second variation with smearing, −0.012 from removing the smearing and −0.010 from the dipolar fields between the atoms (without a sample's shape). Half the change in each element's spin–orbit energy is Hf +0.073, V −0.082, Pt +0.207. That splits what two elements cause together equally between them, and would add up to the first part if second order were exact. Here the shares add up to +0.198, which is far from it, so they are at best a rough guide to which element causes the anisotropy.", "Orbital moments are means over a site's atoms, projected on orthogonalised (Löwdin) atomic orbitals, in second variation, and positive where parallel to the atom's spin.", "The anisotropy field 2|K|/M would be 7.9 T and the hardness 5.08, but no field, magnetic hardness or energy product is given as a value where μ₀M is under 0.2 T.", "The dipolar part is summed over the spin density of the run without spin–orbit coupling. It leaves out each atom's field on itself, taking an atom to be all the points that lie nearest to it.", "In its projected form, r²SCAN sees the spin density only along the direction that is being tested, so a tilt of the spins away from that direction has no exchange field.", "By the DFT code's own check, second variation's spin–orbit part may be off even in sign, through terms of higher order in the coupling or too coarse a k-mesh.", "The finest k-mesh has 3,456 points. The directions' energies are summed on it by tetrahedra, which have no smearing but converge more slowly with the k-mesh. The density, the spin and orbital moments and the elements' shares have a Gaussian smearing of 0.1 eV. The PAW data and the cutoff, of 627 eV, are the defaults of the DFT code."]}, "run_times": {"this_property": ["r²SCAN single point (8 atoms, 432 k-points, spin-polarised): 35 s on 4 vCPUs (Intel Xeon).", "NumPy and SciPy, dipolar sum over the spin density: 6 s on 4 vCPUs (Intel Xeon).", "r²SCAN single point with force-theorem magnetic anisotropy, continued from the converged state (8 atoms, 432 k-points, 3,456-point k-mesh for the non-self-consistent bands, spin-polarised): 5.1 min on 4 vCPUs (Intel Xeon).", "Together these used 23 vCPU-minutes."]}}